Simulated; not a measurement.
{"formula": "AgMg2AlTe4", "space_group": "I-42m", "property": "large polarons", "method": {"name": "r²SCAN+rVV10, by Fröhlich's model and Feynman's solution of it, from the band masses, the Born charges and the vibrations at Γ, with the response to a field in r²SCAN", "program": "dft", "known_error": "In our tests on six simple semiconductors and halides, the electrons' coupling lay within 20% of the value that follows from measurements in five (listed by Devreese, arXiv:cond-mat/0004497) and was half of it in CuCl (whose measured phonon we took from memory), and holes, edges of d or f bands and compounds of Pb, Bi or Po weren't tested."}, "notes": ["Spin–orbit coupling is left out. Where an edge is made of the levels of Te, other than s levels, it can change that carrier's mass severalfold, and the other values change with the mass.", "Masses are in electron masses, at the polar phonons' energy from each band edge, and α is the Fröhlich coupling. The model leaves out short-range forces, which can trap a carrier whatever its α.", "The remaining notes are on the crystal's structure and ground state.", "r²SCAN+rVV10 puts Cu's and Ag's filled d levels too high, so such a compound's gap is typically 0.6 to 1.1 eV too narrow, and can close.", "With spin–orbit coupling a gap in r²SCAN+rVV10 is usually too narrow, so it needn't be nearer the real one than the gap without."], "values": {"electron_frohlich_coupling": 0.354, "electron_polaron_binding_meV": 12, "electron_polaron_mass_m_e": 0.19, "hole_frohlich_coupling": 0.706, "hole_polaron_binding_meV": 24, "hole_polaron_mass_m_e": 0.87, "mean_longitudinal_polar_phonon_meV": 33}, "structure": {"cell": {"a": 6.401, "c": 12.419}, "sites": [["Ag", "2a", 0, 0, 0], ["Mg", "4d", 0, 0.5, 0.25], ["Al", "2b", 0, 0, 0.5], ["Te", "8i", 0.2379, 0.2379, 0.3795]], "relaxed_in": "r²SCAN+rVV10", "starting_structure": "a calculated one from the Alexandria database"}, "ground_state": {"method": "r²SCAN+rVV10", "program": "dft", "energy_above_hull_meV_per_atom": 6, "magnetic_order": "none"}, "notes_on_the_results": {"notes": ["ε∞ is 6.07 and ε₀ is 8.09, and 1/ε∞ − 1/ε₀, as a mean over directions, is 0.0412. The longitudinal polar modes that screen most lie between 16 and 40 meV.", "Electrons, at Γ: the conductivity mass is 0.18, and α uses ⟨√m⟩² = 0.18. Summed over the polar modes, α is 0.35, and with a mean phonon of 33 meV the length √(ħ/2mω) is 25.6 Å. The polaron is bound by 11.8 meV, and its mass is 0.19.", "Holes, at Γ: the conductivity mass is 0.75, and α uses ⟨√m⟩² = 0.71. Summed over the polar modes, α is 0.71, and with a mean phonon of 33 meV the length √(ħ/2mω) is 12.8 Å. The polaron is bound by 23.6 meV, and its mass is 0.87. With the band's anisotropy, the coupling adds to the polaron's mass, to first order, as α = 0.79 would in a round band. By direction and band, the masses run from about 0.21 to 1.1 or more, so one mass stands for them only roughly.", "Each band within 0.12 eV of an edge is calculated out to 0.4 Å⁻¹ from it, and interpolated smoothly between the calculated directions. The conductivity mass is from the carriers' mean squared speed in those bands, by Boltzmann's weights. Their kT is set to two fifths of the phonons' energy, so that a parabolic band's current would be carried at that energy.", "For the coupling and the range of masses, a band is taken as a parabola in each direction, which understates α and the polaron's mass where it flattens further out. Where it doesn't reach the phonons' energy, the parabola is fitted where it comes nearest to that, and is rough. In the coupling, a split-off band counts by its Boltzmann factor at 300 K, or is left out if it's over 0.04 eV away and flat in some direction. A polaron's mass is the conductivity mass times the factor that Feynman's whole solution gives for the ellipsoid that best fits its band."]}, "run_times": {"this_property": ["r²SCAN+rVV10 finite-difference Γ-point phonons with their ground state (8 atoms, 75 k-points): 2.0 min on 16 vCPUs (AMD EPYC).", "r²SCAN DFPT permittivity and Born charges with their ground state (8 atoms, 75 k-points, 144-point k-mesh for the field's response in a reduced basis): 3.1 min on 16 vCPUs (Intel Xeon).", "r²SCAN+rVV10 single point with band energies, 5 runs (8 atoms, 36 k-points): from 13 s (bands at 10 k-points) to 86 s (bands at 169 k-points) on 4 vCPUs, summing to 2.6 min.", "Together these used 93 vCPU-minutes."]}}